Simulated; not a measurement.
{"formula": "MgGa2Se4", "space_group": "R-3m", "property": "band gap", "method": {"name": "HSE06, without phonons or spin–orbit coupling, but for the values that name the coupling", "program": "dft", "known_error": "In our tests on 150 semiconductors to which it gave 1 to 4 eV, HSE06 missed the measured gap by 0.3 eV on average, and was up to about 1 eV too narrow in ionic ones."}, "notes": ["The change that spin–orbit coupling makes to the gap is from HSE06 made self-consistent with it.", "In our tests on 16 gaps under 4 eV, HSE06 with the coupling was 0.2 eV narrower than measured on average, and it can be 1 eV narrower in an ionic crystal."], "caution": "The crystal's structure or ground state is in some doubt; see the notes after the results.", "values": {"band_gap_eV": 1.26, "gap_type": "direct", "valence_top_at": "Γ", "conduction_bottom_at": "Γ", "least_direct_gap_eV": 1.26, "band_gap_with_spin_orbit_eV": 1.12, "least_direct_gap_with_spin_orbit_eV": 1.12}, "measured": ["Measured: band gap 2.2 eV (290 K, optical absorption)."], "structure": {"cell": {"a": 3.885, "c": 38.583}, "sites": [["Mg", "3a", 0, 0, 0], ["Ga", "6c", 0, 0, 0.237], ["Se", "6c", 0, 0, 0.1243], ["Se", "6c", 0, 0, 0.2968]], "relaxed_in": "r²SCAN+rVV10", "starting_structure": "a calculated one from the Alexandria database"}, "ground_state": {"method": "r²SCAN+rVV10", "program": "dft", "energy_above_hull_meV_per_atom": 11, "band_gap_eV": 0.79, "magnetic_order": "none"}, "notes_on_the_results": {"notes": ["The remaining notes are on the crystal's structure and ground state.", "The crystal lies 11 meV per atom above another structure of this formula, one built by analogy with a form of ZnGa₂Se₄, in space group I-4."]}, "run_times": {"this_property": ["HSE06 single point with band energies (7 atoms, 98 k-points, bands at 2 k-points): 20 s on 16 vCPUs (AMD EPYC).", "r²SCAN+SOC single point with band energies (7 atoms, 100 k-points, with a search for the band edges over many further k-points): 12 s on 16 vCPUs (AMD EPYC).", "HSE06+SOC single point (7 atoms, 98 k-points): 97 s on 16 vCPUs (AMD EPYC).", "r²SCAN single point, 2 runs (7 atoms): 4 s (64 k-points) and 8 s (256 k-points) on 4 vCPUs (AMD EPYC).", "r²SCAN single point with band energies, 2 runs (7 atoms, 128 k-points): 7 s (bands at 3 k-points) and 17 s (bands at 88 k-points) on 4 vCPUs (AMD EPYC).", "Together these used 37 vCPU-minutes."]}}